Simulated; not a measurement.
{"formula": "Ga2GeV12S24", "space_group": "Imm2", "property": "electric field gradients and quadrupole couplings", "method": {"name": "r²SCAN", "program": "dft", "known_error": "In our tests on 74 crystals, none a known magnet or with a U, 83 quadrupole couplings lay typically 10% from the measured ones, but small ones can be far off, and in four salts with nearly degenerate d orbitals Fe's Mössbauer splittings were mostly 1.6 to 3 times too large."}, "notes": ["The gradients are for atoms at rest. Vzz is the tensor's principal value of largest size. A coupling is the size of eQVzz/h, for the isotope's tabulated quadrupole moment Q (Stone, IAEA, INDC(NDS)-0833, 2021). A site's number counts its element's sites in the structure's order.", "The gradients are those of the magnetic state, whose order, uneven filling of the orbitals or slight distortion can give a site a gradient or an asymmetry that the structure's symmetry forbids. Where it makes a site's atoms differ, the largest is given. An NQR line leaves out the hyperfine field of that order, which would split it.", "The remaining notes are on the crystal's structure and ground state.", "r²SCAN can choose the wrong magnetic order, or give one to a crystal that really has none."], "caution": "The crystal's structure or ground state is in some doubt; see the notes after the results.", "values": {"sites": {"Ga": {"Vzz_1e21_V_per_m2": -1.02, "asymmetry": 0.58, "Vzz_axis": "at 24° to its shortest bond (to S)", "isotope": "69Ga", "quadrupole_coupling_size_MHz": 4.21, "highest_NQR_line_MHz": 2.22}, "Ge": {"Vzz_1e21_V_per_m2": 1.33, "asymmetry": 0.13, "isotope": "73Ge", "quadrupole_coupling_size_MHz": 6.28, "highest_NQR_line_MHz": 1.05}, "V1": {"Vzz_1e21_V_per_m2": -1.93, "asymmetry": 0.43, "isotope": "51V", "quadrupole_coupling_size_MHz": 2.42, "highest_NQR_line_MHz": 0.509}, "V2": {"Vzz_1e21_V_per_m2": -1.91, "asymmetry": 0.49, "isotope": "51V", "quadrupole_coupling_size_MHz": 2.4, "highest_NQR_line_MHz": 0.502}, "V3": {"Vzz_1e21_V_per_m2": 0.99, "asymmetry": 0.47, "isotope": "51V", "quadrupole_coupling_size_MHz": 1.24, "highest_NQR_line_MHz": 0.26}, "V4": {"Vzz_1e21_V_per_m2": -0.95, "asymmetry": 0.41, "isotope": "51V", "quadrupole_coupling_size_MHz": 1.19, "highest_NQR_line_MHz": 0.251}, "V5": {"Vzz_1e21_V_per_m2": 1.27, "asymmetry": 0.35, "isotope": "51V", "quadrupole_coupling_size_MHz": 1.59, "highest_NQR_line_MHz": 0.337}, "S1": {"Vzz_1e21_V_per_m2": -2.97, "asymmetry": 0.2, "isotope": "33S", "quadrupole_coupling_size_MHz": 4.99, "highest_NQR_line_MHz": 2.51}, "S2": {"Vzz_1e21_V_per_m2": 13.7, "asymmetry": 0.13, "isotope": "33S", "quadrupole_coupling_size_MHz": 23.0, "highest_NQR_line_MHz": 11.5}, "S3": {"Vzz_1e21_V_per_m2": -2.92, "asymmetry": 0.14, "isotope": "33S", "quadrupole_coupling_size_MHz": 4.9, "highest_NQR_line_MHz": 2.46}, "S4": {"Vzz_1e21_V_per_m2": 13.6, "asymmetry": 0.11, "isotope": "33S", "quadrupole_coupling_size_MHz": 22.7, "highest_NQR_line_MHz": 11.4}, "S5": {"Vzz_1e21_V_per_m2": 5.81, "asymmetry": 0.02, "isotope": "33S", "quadrupole_coupling_size_MHz": 9.75, "highest_NQR_line_MHz": 4.88}, "S6": {"Vzz_1e21_V_per_m2": -4.1, "asymmetry": 0.01, "isotope": "33S", "quadrupole_coupling_size_MHz": 6.88, "highest_NQR_line_MHz": 3.44}, "S7": {"Vzz_1e21_V_per_m2": -4.4, "asymmetry": 0.11, "isotope": "33S", "quadrupole_coupling_size_MHz": 7.39, "highest_NQR_line_MHz": 3.7}, "S8": {"Vzz_1e21_V_per_m2": 7.5, "asymmetry": 0.26, "isotope": "33S", "quadrupole_coupling_size_MHz": 12.6, "highest_NQR_line_MHz": 6.37}, "S9": {"Vzz_1e21_V_per_m2": 6.63, "asymmetry": 0.28, "isotope": "33S", "quadrupole_coupling_size_MHz": 11.1, "highest_NQR_line_MHz": 5.64}, "S10": {"Vzz_1e21_V_per_m2": -4.38, "asymmetry": 0.17, "isotope": "33S", "quadrupole_coupling_size_MHz": 7.35, "highest_NQR_line_MHz": 3.69}}}, "structure": {"cell": {"a": 6.88, "b": 20.606, "c": 9.751}, "sites": [["Ga", "4d", 0, 0.3342, -0.0002], ["Ge", "2a", 0, 0, 0.0006], ["V", "4c", 0.2149, 0, 0.6123], ["V", "4d", 0, 0.0716, 0.3893], ["V", "4d", 0, 0.262, 0.3933], ["V", "4d", 0, 0.4014, 0.3974], ["V", "8e", 0.2105, 0.3322, 0.6057], ["S", "4c", 0.253, 0, 0.3739], ["S", "4c", 0.2718, 0, 0.8709], ["S", "4d", 0, 0.0843, 0.6279], ["S", "4d", 0, 0.0901, 0.1314], ["S", "4d", 0, 0.2428, 0.1346], ["S", "4d", 0, 0.2463, 0.6266], ["S", "4d", 0, 0.4182, 0.6294], ["S", "4d", 0, 0.4228, 0.1412], ["S", "8e", 0.2304, 0.1675, 0.3621], ["S", "8e", 0.2434, 0.1671, 0.8711]], "relaxed_in": "r²SCAN", "starting_structure": "a calculated one from the Materials Project"}, "ground_state": {"method": "r²SCAN", "program": "dft", "energy_above_hull_meV_per_atom": 2, "magnetic_order": "ferrimagnetic", "kind_of_order_is_decided_in_this_method": false}, "notes_on_the_results": {"notes": ["By Löwdin's projections, Ga's p orbital along the axis of Vzz holds 0.57 electrons, and the two across it 0.55 each on average. These counts move charge from anions to cations, so they compare only between sites with like neighbours, and to about 0.03 electron. In our tests an imbalance of under 0.2 electron followed the gradient poorly.", "The remaining notes are on the crystal's structure and ground state.", "The magnetic order is undecided, since the lowest states are too close to rank with confidence.", "Against the structure on which the magnetic orders were first compared, the lowest one's relaxation shifts atoms by up to 0.07 Å.", "Calculated moments can open a gap as narrow as this crystal's in one that is really a metal, as r²SCAN's do in TaSe₂, though a real gap may also be wider."]}, "run_times": {"this_property": ["r²SCAN single point with electric field gradients (39 atoms, 144 k-points, spin-polarised): 3.5 min on 16 vCPUs (AMD EPYC).", "r²SCAN single point (39 atoms, 144 k-points, spin-polarised): 3.5 min on 16 vCPUs (AMD EPYC).", "Together these used 1.9 vCPU-hours."]}}